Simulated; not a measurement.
{"material": "AuAl with Cu on 4 of 12 Au sites", "family": "alloyed compounds of solder joints and wire bonds", "design": {"compound": "AuAl", "pad_additive": "Cu", "pad_percent": 30, "solder_additive": "none", "solder_percent": 40}, "formula": "Au2CuAl3", "started_from": "a structure of the plain compound from a list of calculated crystals, which a learned potential may have relaxed", "space_group_of_that_start": "P2_1/m", "method": "r²SCAN, at 0 K, with the cell and atoms relaxed and without spin–orbit coupling", "check_against_measurements": {"summary": "For plain compounds the change of volume passed its check against diffraction, where differences between two missed by 1.6 percentage points (root mean square, 106 crystals), or 2.1 for those of Fe and Co (19). So did an additive's effect on it in alloys without Fe or Co, missing by 0.8 in 10 series. The heat was compared with calorimetry on 52 crystals, and on 11 additions, whose effects it missed by 3.7 kJ for each mole of atoms, against a bar of 2.5, and the energy above rivals is unchecked.", "properties": {"change of volume": {"bar": "missed, with an error in an additive's effect of 1.01 percentage points in alloys with Fe or Co, the only ones that missed, against a bar of 1 and 1.7 for predicting no change", "least_change_taken_as_resolved": "2.2 percentage points"}, "heat of reaction": {"bar": "missed, with an error in a change of 11 kJ for each mole of atoms, against a bar of 8 and 27 for predicting no change", "least_change_taken_as_resolved": "11.1 kJ/mol of atoms"}}}, "warnings": "The compound is in the lowest of the ordered structures that were tried, which isn't always the one that is known, and it may form only when hot or under pressure. Most measured compounds of Cu, Ni, Fe and Co give out more heat than is calculated, so a positive heat needn't mean that one doesn't form. The rivals are the elements and a list of binary compounds, calculated in the same way, with no solid solutions or ternary compounds. Phonons aren't tested.", "volume_change_on_forming_from_the_solid_elements_percent": 1.38, "heat_of_formation_kJ_per_mole_of_atoms": -30.14, "energy_above_its_rivals_kJ_per_mole_of_atoms": 7.09, "rivals_lowest_mixture_by_shares_of_the_atoms": {"AuAl": 0.444, "AuAl2": 0.333, "Cu3Al": 0.222}, "largest_move_of_an_atom_on_relaxing_angstrom": 0.35, "largest_strain_of_the_cells_shape_percent": 6.2, "passes_the_test_of_stability": false, "test_of_stability": "On relaxing, no atom moves by over 0.6 Å and the cell's shape strains by at most 12%. The crystal also lies at most 5 kJ for each mole of atoms above its rivals, or, if the compound without additives already lies above its own rivals, at most 5 kJ more than that.", "volume_cubic_angstrom_per_atom": 15.926, "density_g_per_cm3": 9.356, "structure_before_relaxing": {"cell_angstrom": [[7.0251, 0.0, 0.0], [-1.7496, 6.8064, 0.0], [-2.0542, -3.8529, 8.0752]], "symbols": ["Al", "Al", "Al", "Al", "Au", "Au", "Au", "Au", "Al", "Al", "Al", "Al", "Au", "Au", "Au", "Au", "Al", "Al", "Al", "Al", "Cu", "Cu", "Cu", "Cu"], "fractional_positions": [[0.84715, 0.43598, 0.66941], [0.48619, 0.56402, 0.66392], [0.06054, 0.07262, 0.38104], [0.27279, 0.92738, 0.9523], [0.15347, 0.69027, 0.6434], [0.17986, 0.30973, 0.68994], [0.85558, 0.8114, 0.85291], [0.47775, 0.1886, 0.48043], [0.51381, 0.43598, 0.33608], [0.15285, 0.56402, 0.33059], [0.72721, 0.07262, 0.0477], [0.93946, 0.92738, 0.61896], [0.82014, 0.69027, 0.31006], [0.84653, 0.30973, 0.3566], [0.52225, 0.8114, 0.51957], [0.14442, 0.1886, 0.14709], [0.18048, 0.43598, 0.00275], [0.81952, 0.56402, 0.99725], [0.39388, 0.07262, 0.71437], [0.60612, 0.92738, 0.28563], [0.4868, 0.69027, 0.97673], [0.5132, 0.30973, 0.02327], [0.18891, 0.8114, 0.18624], [0.81109, 0.1886, 0.81376]]}, "structure_after_relaxing": {"cell_angstrom": [[7.0985, -0.0382, -0.3471], [-1.8029, 6.8184, 0.2983], [-2.4563, -3.5905, 7.9173]], "symbols": ["Al", "Al", "Al", "Al", "Au", "Au", "Au", "Au", "Al", "Al", "Al", "Al", "Au", "Au", "Au", "Au", "Al", "Al", "Al", "Al", "Cu", "Cu", "Cu", "Cu"], "fractional_positions": [[0.86002, 0.44347, 0.68137], [0.47707, 0.52793, 0.65893], [0.06512, 0.08982, 0.38764], [0.28285, 0.92034, 0.96139], [0.17166, 0.68932, 0.64713], [0.17807, 0.30524, 0.71869], [0.84702, 0.80656, 0.86553], [0.47699, 0.1802, 0.46501], [0.52293, 0.47207, 0.34107], [0.13998, 0.55653, 0.31863], [0.71715, 0.07966, 0.03861], [0.93488, 0.91018, 0.61236], [0.82193, 0.69476, 0.28131], [0.82834, 0.31068, 0.35287], [0.52301, 0.8198, 0.53499], [0.15298, 0.19344, 0.13447], [0.19762, 0.49174, 0.0188], [0.80238, 0.50826, 0.9812], [0.42429, 0.09125, 0.73395], [0.57571, 0.90875, 0.26605], [0.51207, 0.67866, 0.97015], [0.48793, 0.32134, 0.02985], [0.16508, 0.82733, 0.18518], [0.83492, 0.17267, 0.81482]]}, "additives_sites": "One ordered arrangement, the lowest that the learned potential PET-MAD found on relaxing candidates. It also gave the starting volume.", "unused_percentage": "Where the design's additive is \"none\", nothing is added, and the percentage beside it has no effect.", "run_times": ["search of arrangements with the learned potential PET-MAD (24 atoms): 58 s on 16 vCPUs (Intel Xeon).", "r²SCAN relaxation of the cell (24 atoms): 793 s on 16 vCPUs (Intel Xeon).", "r²SCAN relaxation of the cell (24 atoms): 541 s on 60 vCPUs (Intel Xeon).", "r²SCAN bands in the DFT code (24 atoms): 118 s on 60 vCPUs (Intel Xeon)."]}